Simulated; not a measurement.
{"formula": "NaCd2InTe4", "space_group": "I-42m", "property": "orbital make-up of the electronic states", "method": {"name": "r²SCAN+rVV10, with Löwdin's projections of the states", "program": "our DFT code", "known_error": "In our tests on 61 crystals, our DFT code and VASP agreed within 0.05 eV on a centre and 1 point on a share nine times in ten, but another choice of orbitals often changes a share by 10 to 60% of itself, and typically moves a centre by 0.1 eV, or by 0.3 for an early metal's d and 0.7 for a metal's p."}, "notes": ["Our DFT code projects the states on free atoms' orbitals, made orthogonal by Löwdin's method, and our own script averages over energy, so counts and shares are approximate.", "A shell's centre is the mean energy of the middle 80% of its filled states, over all its element's atoms, and its marks are the means around their 10% and 90% points. Its count includes its share of the bonds, so a formally empty shell has one too.", "In our tests against measurement (in arXiv:1505.05245 and arXiv:2007.11150), r²SCAN put the d states of Zn and Cd 1.6 to 3.2 eV too high.", "Energies are from the valence-band top, and states are counted down to −17 eV. A shell may have gaps between its marks, so its centre is a mean and needn't be a level. Weight in a distant band can pull a mark far out, and the centre too.", "The shares of the highest filled and the lowest empty state are means over any states that are degenerate with them. Those within 0.3 eV can differ, since a flatter band nearby can outweigh that state.", "These states are calculated without spin–orbit coupling, which would split In 5p and Te 5p.", "The remaining notes are on the crystal's structure and ground state.", "The gap in r²SCAN+rVV10 is typically 20 to 30% too narrow, by our tests.", "With spin–orbit coupling a gap in r²SCAN+rVV10 is usually too narrow, so it needn't be nearer the real one than the gap without."], "caution": "Some of these results are doubtful; see the notes after them.", "structure": {"cell": {"a": 6.732, "c": 12.715}, "sites": [["Na", "2a", 0, 0, 0], ["Cd", "4d", 0, 0.5, 0.25], ["In", "2b", 0, 0, 0.5], ["Te", "8i", 0.238, 0.238, 0.3716]], "relaxed_in": "r²SCAN+rVV10", "starting_structure": "a calculated one, made by putting other elements into a structure from the Materials Project or the Crystallography Open Database and relaxing it with the learned potential PET-OMat"}, "values": {"filled_shells": {"Cd 4d": {"electrons_per_atom": 10.0, "centre_eV": -8.16, "lower_mark_eV": -8.4, "upper_mark_eV": -7.9}, "In 5s": {"electrons_per_atom": 1.1, "centre_eV": -5.83, "lower_mark_eV": -10.9, "upper_mark_eV": -4.1}, "In 5p": {"electrons_per_atom": 1.7, "centre_eV": null, "lower_mark_eV": null, "upper_mark_eV": -1.3}, "Te 5s": {"electrons_per_atom": 1.8, "centre_eV": -10.45, "lower_mark_eV": -11.0, "upper_mark_eV": -7.6}, "Te 5p": {"electrons_per_atom": 4.9, "centre_eV": -1.66, "lower_mark_eV": -4.0, "upper_mark_eV": -0.5}}, "shares_within_0.3_eV_of_the_valence_band_top_percent": {"Te 5p": 95, "Cd 4d": 2, "In 5p": 1, "the rest": 2}, "shares_within_0.3_eV_of_the_conduction_band_bottom_percent": {"Te 5p": 22, "Te 5s": 20, "In 5s": 12, "the rest": 46}, "shares_of_the_highest_filled_state_percent": {"Te 5p": 96, "Cd 4d": 2, "the rest": 2}, "shares_of_the_lowest_empty_state_percent": {"Te 5s": 24, "Te 5p": 13, "In 5s": 12, "the rest": 51}}, "ground_state": {"method": "r²SCAN+rVV10", "program": "our DFT code", "energy_above_hull_meV_per_atom": 27, "magnetic_order": "none"}, "notes_on_the_results": {"notes": ["Part of In 5p lies far down, among the s bands, which pull its lower mark down to −10.5 eV, and can pull its centre too, which comes out at −4.25 eV, so neither is given as a value.", "The rest of the states lies in shells that aren't named, such as most elements' outer s, or in no orbital, as between the atoms. At the conduction-band bottom it is so large that the named shells are a poor description. Most metals' empty p shells aren't projected on, so their neighbours' counts and shares take in part of that weight."]}, "run_times": {"this_property": ["Our DFT code, r²SCAN+rVV10 single point with density of states (8 atoms, 5×5×5 k-mesh, 10×10×10 k-mesh for the density of states): 39 s on 16 vCPUs (Intel Xeon)."]}}